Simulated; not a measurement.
{"formula": "FeCo4Ir15", "space_group": "P4/mmm", "property": "relaxed structure and formation energy", "method": {"name": "r²SCAN", "program": "dft", "known_error": "On magnetic metals in our tests, it missed measured formation enthalpies by 0.08 eV per atom and volumes by 2% on average. Its competing phases and elements may have used any of our builds. Put on one zero, their energies agreed within 0.13 meV per atom in nine of ten, but about one magnetic run in fifty ended in another state."}, "notes": ["A learned potential took the relaxation's first steps, and DFT finished it. No distortion of lower symmetry was looked for, except any that an order of spins or orbitals brings, so the crystal may be unstable against one.", "The values with spin–orbit coupling rest on a further run, with no atom moved and the spins started along c. All the others leave it out.", "The hull is built from a list of measured and predicted phases of these elements, in the same method. Most of those were relaxed by a learned potential and then loosely by DFT, which in a few left the potential's cell as it was.", "In our tests the cohesive energies of 22 transition metals missed by 0.4 eV per atom on average, and a compound carries its elements' errors in proportion.", "The states at the Fermi level are averaged over about 0.1 eV.", "A label such as Co1 counts that element's sites, in the structure's order.", "The formation energy is relative to ferromagnetic bcc Fe, ferromagnetic fcc Co (lower in r²SCAN than its usual form) and fcc Ir.", "Our list of phases has no other structure of this formula, so none was compared.", "r²SCAN puts the magnetic metals Cr, Fe and Co too low in energy beside many of their compounds, so one that has been made can seem unstable, most of all where that element is among its competing phases. In our tests, the formation energies of CoSb, Co₂P, Zr₂Co, HfCo₂, FeGe, FeSi and Cr₃Si lay about 0.1 to 0.2 eV per atom above measured ones, but those of Pt's alloys with Cr or Fe (CrPt₃, FePt, FePt₃ and Fe₃Pt) lay about as far below.", "r²SCAN can give a metal moments that are too large, or that the real one lacks, and can choose the wrong order."], "structure": {"cell": {"a": 3.795, "c": 18.873}, "sites": [["Fe", "1a", 0, 0, 0], ["Co", "2g", 0, 0, 0.2002], ["Co", "2g", 0, 0, 0.4003], ["Ir", "1c", 0.5, 0.5, 0], ["Ir", "2e", 0, 0.5, 0.5], ["Ir", "2h", 0.5, 0.5, 0.2006], ["Ir", "2h", 0.5, 0.5, 0.4002], ["Ir", "4i", 0, 0.5, 0.1008], ["Ir", "4i", 0, 0.5, 0.3004]], "relaxed_in": "r²SCAN", "before_relaxation": {"source": "a calculated one from the Alexandria database", "space_group": "P4/mmm", "cell": {"a": 3.806, "c": 19.019}, "sites": [["Fe", "1a", 0, 0, 0], ["Co", "2g", 0, 0, 0.2006], ["Co", "2g", 0, 0, 0.3983], ["Ir", "1c", 0.5, 0.5, 0], ["Ir", "2e", 0, 0.5, 0.5], ["Ir", "2h", 0.5, 0.5, 0.2001], ["Ir", "2h", 0.5, 0.5, 0.4003], ["Ir", "4i", 0, 0.5, 0.1003], ["Ir", "4i", 0, 0.5, 0.3004]]}}, "values": {"formation_energy_eV_per_atom": 0.016, "energy_above_hull_meV_per_atom": 44, "cohesive_energy_eV_per_atom": 6.51, "band_gap_eV": 0.0, "states_at_fermi_level_per_eV_per_atom": 0.89, "unenhanced_sommerfeld_coefficient_mJ_per_K2_per_mol_of_atoms": 2.11, "density_g_per_cm3": 19.4, "volume_Å3_per_atom": 13.59, "magnetic_order": "antiferromagnetic", "kind_of_order_is_decided_in_this_method": true, "net_moment_μB_per_formula_unit": 0.0, "formation_energy_with_spin_orbit_eV_per_atom": 0.007, "band_gap_with_spin_orbit_eV": 0.0, "states_at_fermi_level_with_spin_orbit_per_eV_per_atom": 0.9, "dimensions_of_bonding": 3, "is_polar": false, "nearest_neighbours_Å": {"Co–Ir": 2.67, "Fe–Ir": 2.68}, "neighbours": {"Fe": "12 Ir (4 at 2.68 and 8 at 2.69 Å) [cuboctahedron]", "Co1 and Co2": "12 Ir at 2.67 to 2.68 Å [cuboctahedron]", "Ir1": "4 Fe at 2.68 Å and 8 Ir at 2.69 Å [cuboctahedron]", "Ir2, Ir3, Ir4 and Ir6": "4 Co at 2.67 to 2.68 Å and 8 Ir at 2.67 to 2.68 Å [cuboctahedron]", "Ir5": "2 Co at 2.67 Å, 8 Ir (2 at 2.67, 4 at 2.68 and 2 at 2.69 Å) and 2 Fe at 2.69 Å [cuboctahedron]"}, "shortest_distances_of_other_pairs_Å": {"Co–Co": 3.76, "Fe–Co": 3.78, "Fe–Fe": 3.79}, "lowest_mixture_of_other_formulas": [{"formula": "FeIr7", "space_group": "Fm-3m", "share_of_atoms": 0.4, "formation_energy_eV_per_atom": -0.071, "structure_is_from": "Alexandria"}, {"formula": "Ir", "share_of_atoms": 0.4}, {"formula": "Co", "share_of_atoms": 0.2}], "energy_above_that_mixture_meV_per_atom": 44}, "run_times": {"relaxation_and_ground_state": ["The learned potential PET-OMat, first guess at the structure, which DFT may not use (20 atoms): 7 s on 4 vCPUs (Intel Xeon).", "r²SCAN single point, 2 runs (20 atoms): 31 s (36 k-points, spin-polarised) and 40 s (256 k-points, light settings) on 4 vCPUs (Intel Xeon).", "r²SCAN single point, 33 runs (spin-polarised): from 11 s (20 atoms, 256 k-points, light settings) to 3.8 min (40 atoms, 392 k-points) on 16 vCPUs, summing to 33 min.", "r²SCAN relaxation, 4 runs (spin-polarised): from 27 s (20 atoms, 144 k-points, 4 steps) to 93 s (40 atoms, 70 k-points, 4 steps) on 16 vCPUs (Intel Xeon), summing to 3.6 min.", "r²SCAN single point with band energies (40 atoms, 392 k-points, bands at 62 k-points, spin-polarised): 3.5 min on 16 vCPUs (Intel Xeon).", "r²SCAN single point with density of states (40 atoms, 36 k-points, 288-point k-mesh for the density of states, spin-polarised): 95 s on 16 vCPUs (Intel Xeon).", "r²SCAN+SOC single point with density of states (40 atoms, 36 k-points, 288-point k-mesh for the density of states): 4.4 min on 16 vCPUs (Intel Xeon).", "Together these used 12 vCPU-hours."]}}